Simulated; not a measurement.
{"formula": "La2Pd4Al5", "space_group": "Fmmm", "property": "plasma frequency and Fermi velocity", "method": {"name": "r²SCAN", "program": "The DFT code and BoltzTraP2 26.3.1", "known_error": "In our tests on 28 metals, its plasma frequencies missed the measured ones by 13% in the median and were mostly too high, most of all in the magnets Fe and FeSn, at 1.7 and 2.6 times the measured."}, "notes": ["BoltzTraP2 interpolated the bands from 1144 irreducible k-points. The sums over the Fermi surface are at 300 K, without spin–orbit coupling. The plasma frequency is Drude's, unscreened. All electrons are taken to have one mean free path λ, which isn't calculated. Correlations that make electrons heavier are left out."], "structure": {"cell": {"a": 5.526, "b": 9.638, "c": 16.089}, "sites": [["La", "8i", 0, 0, 0.3691], ["Pd", "16m", 0, 0.1588, 0.1311], ["Al", "4a", 0, 0, 0], ["Al", "8e", 0.25, 0.25, 0], ["Al", "8f", 0.25, 0.25, 0.25]], "relaxed_in": "r²SCAN", "starting_structure": "a calculated one from the Alexandria database"}, "values": {"plasma_frequency_eV": 3.61, "rms_fermi_velocity_1e5_m_per_s": 5.16, "resistivity_times_mean_free_path_1e-16_ohm_m2": 20.7, "lowest_plasma_frequency_eV": 2.74, "highest_plasma_frequency_eV": 4.06, "resistivity_times_mean_free_path_along_best_axis_1e-16_ohm_m2": 17.1, "resistivity_times_mean_free_path_along_worst_axis_1e-16_ohm_m2": 32.6}, "ground_state": {"method": "r²SCAN", "program": "dft", "energy_above_hull_meV_per_atom": 32, "magnetic_order": "none"}, "notes_on_the_results": {"notes": ["The plasma frequency is 4.06 eV along a, 3.88 along b and 2.74 along c, with a root mean square of 3.61. On their own k-mesh, these sums have 0.36 states per eV and atom at the Fermi level.", "The resistivity times λ is 17.1 × 10⁻¹⁶ Ω m² along a, 17.8 along b and 32.6 along c, with a harmonic mean of 20.7."]}, "run_times": {"this_property": ["r²SCAN single point with band energies, 7 runs (11 atoms, 240 k-points): from 9 s (bands at 70 k-points) to 31 s (bands at 1,144 k-points) on 16 vCPUs (AMD EPYC), summing to 2.1 min.", "BoltzTraP2, band interpolation and Boltzmann transport, 4 runs (11 atoms): from 3 s (6 bands, 70 irreducible k-points) to 10 s (7 bands, 1,144 irreducible k-points) on 4 vCPUs (AMD EPYC), summing to 23 s.", "Together these used 35 vCPU-minutes."]}}